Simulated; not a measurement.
{"formula": "Ni8Ge2B3", "space_group": "Pmmn", "property": "optical response and colour of a metal", "method": {"name": "r²SCAN", "program": "dft", "known_error": "In our tests on 21 metals, its reflectance near 633 nm missed the measured one by 4 percentage points in the median, but by 19 to 28 in copper, TiN and AuAl₂, and in an earlier test by 38 in VN."}, "notes": ["The spectrum is that of independent particles, without local fields or spin–orbit coupling. The free electrons' damping isn't calculated, but taken as 0.1 eV. The transitions between bands are smeared by 0.1 eV, and their lifetimes, which would smooth peaks and dips, are left out.", "A reflectance is a flat surface's at normal incidence, and the colour is that of its mirror reflection in daylight. They and ε are means over polarisations. The film is free-standing and has that mean ε, and the sunlight is AM1.5G. The sphere is far smaller than the wavelength, and a value for a range is a mean over photon energy.", "The lowest plasmon is taken as the first energy at which ε₁ rises through zero with an ε₂ under 2, or under 5 if that zero is sharp. The strongest peak of energy loss can lie far higher. Over 8 eV ε₁ often grazes zero, so the plasmon can be many eV wide, and another zero could have counted. Its energy hasn't been tested against measurement."], "values": {"unscreened_plasma_energy_of_free_electrons_eV": 2.84, "least_unscreened_plasma_energy_over_polarisations_eV": 2.62, "polarisation_of_plasmon_and_onset": "along a", "lowest_plasmon_eV": 22.03, "interband_onset_eV": null, "reflectance_percent": {"450 nm": 49, "550 nm": 58, "633 nm": 59, "650 nm": 59}, "permittivity_at_633_nm": {"ε1": -2.2, "ε2": 25}, "interband_ε2": {"0.5 eV": 44, "0.75 eV": 41, "1 eV": 37, "1.25 eV": 39, "1.5 eV": 31, "2 eV": 25, "3 eV": 12, "5 eV": 9.5}, "plasmonic_quality_−ε1/ε2_at_633_nm": 0.09, "colour_CIELAB": {"L*": 80, "a*": -1, "b*": 8, "C*": 8}, "sunlight_absorbed_by_an_opaque_piece_percent": 42, "daylight_through_a_10_nm_film_percent": 22, "width_of_hyperbolic_range_eV": 0.0, "absorption_of_a_small_sphere_in_water_um2_per_um3": {"400 to 700 nm": 16, "700 to 1350 nm": 4.0}, "mean_interband_ε2_from_800_to_2500_nm": 38}, "structure": {"origin_choice": 2, "cell": {"a": 2.929, "b": 14.52, "c": 6.017}, "sites": [["Ni", "2a", 0.25, 0.25, 0.0754], ["Ni", "2b", 0.25, 0.75, 0.2979], ["Ni", "4e", 0.25, 0.0235, 0.2006], ["Ni", "4e", 0.25, 0.1049, 0.6334], ["Ni", "4e", 0.25, 0.6634, 0.6594], ["Ge", "4e", 0.25, 0.6256, 0.0378], ["B", "2a", 0.25, 0.25, 0.4568], ["B", "4e", 0.25, 0.5327, 0.5402]], "relaxed_in": "r²SCAN", "starting_structure": "a measured one from the Crystallography Open Database"}, "ground_state": {"method": "r²SCAN", "program": "dft", "energy_above_hull_meV_per_atom": 0, "magnetic_order": "none"}, "notes_on_the_results": {"notes": ["The free electrons' plasma energy is 2.84 eV (3.1 along a, 2.6 along b and 2.8 along c). The plasmon is given for light polarised along a, where the crystal conducts best. That polarisation's ε₁ first rises through zero at 0.51 eV, but with an ε₂ of 46 that is too damped to count as a plasmon. The lowest zero that is sharp, or has little loss, is the plasmon at 22.03 eV.", "For light polarised along a, the ε₂ of the transitions between bands is already over 1 at 0.3 eV, the lowest energy that is looked at, so no onset is given. A clear window, in which it stays under 1 just above the plasmon, is looked for only where the plasmon lies under 5 eV.", "At 633 nm, depending on the polarisation, it reflects 57% along a, 61% along b and 59% along c, a contrast of 4 points.", "The absorption of a small sphere of it in water has no strong, clear peak between 0.5 and 5 eV, but rises to 46 μm² per μm³ by 5 eV. The sphere's plasmon needs ε₁ near −3.5 and a small ε₂.", "From 2.77 eV to 3.42 eV, ε₁ is negative for one polarisation and positive for another, and that is the widest of several such stretches. But to count as hyperbolic it has to be larger in size than ε₂ in both, and no such range is 0.05 eV wide. Within that stretch it comes nearest at 3.22 eV, where ε is 0.89 + 10i along a, 0.96 + 9.9i along b and −0.96 + 11i along c."]}, "run_times": {"this_property": ["r²SCAN single point with independent-particle optics (26 atoms, 315 k-points, 167 empty bands): 40 min on 16 vCPUs (AMD EPYC)."]}}